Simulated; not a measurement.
{"formula": "MgTiRhIn", "space_group": "P4mm", "property": "magnetic ground state among collinear orders", "method": {"name": "r²SCAN", "program": "dft", "known_error": "On metals with no moment on V to Ni or in an f shell in our tests, it told rightly whether a magnet has a net moment or is an antiferromagnet in 4 of 7, gave moments to 7 of 18 that have no magnetic order, and made weak magnets' moments several times too large. Its competing phases and elements may have used any of our builds. Put on one zero, their energies agreed within 0.13 meV per atom in nine of ten, but about one magnetic run in fifty ended in another state."}, "notes": ["The moments are spins alone, and a site's is that within a sphere whose radius is about 0.4 of its atom's shortest bond."], "caution": "Some of these results are doubtful; see the notes after them.", "values": {"magnetic_order": "antiferromagnetic", "kind_of_order_is_decided_in_this_method": false, "net_moment_μB_per_formula_unit": 0.0, "site_moments_μB": {"Ti": [0.21, -0.21]}, "list_of_orders": [{"order": "the ground state's order (spins opposed in all of the Ti–Ti pairs at 7.53 Å)", "energy_meV_per_magnetic_atom": -3.7}, {"order": "parallel spins", "energy_meV_per_magnetic_atom": 0}, {"order": "no moments", "energy_meV_per_magnetic_atom": 8.8}]}, "structure": {"cell": {"a": 3.066, "c": 7.531}, "sites": [["Mg", "1a", 0, 0, 0], ["Ti", "1a", 0, 0, 0.4179], ["Rh", "1b", 0.5, 0.5, 0.2279], ["In", "1b", 0.5, 0.5, 0.6931]], "relaxed_in": "r²SCAN", "starting_structure": "a calculated one from the Alexandria database"}, "ground_state": {"method": "r²SCAN", "program": "dft", "energy_above_hull_meV_per_atom": 17}, "notes_on_the_results": {"notes": ["By their coarse meshes of k-points, the list's energies can be several meV off.", "The magnetic order is undecided, since the lowest states are too close to rank with confidence. The values are for one of them. Spins are parallel out to 6.86 Å, and opposed in all of the Ti–Ti pairs at 7.53 Å and in all at 8.13 Å. The spins form alternating (001) layers, 7.5 Å apart. DFT often gives a metal weak moments that the real one lacks, so this one's may not be real.", "This is the lowest state found from seven collinear starts. The list's distances and energies, per Ti, are from rougher runs with fewer k-points, on the structure relaxed from parallel spins. With the full k-points, and relaxed only where that promised a gain, this state lies 2.9 meV per Ti below parallel spins. Relaxing this order promised next to no gain, so its structure is the one to which the parallel start relaxed."]}}